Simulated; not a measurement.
{"formula": "CsBiCr2O8", "space_group": "P-3", "property": "refractive index and optical absorption", "method": {"name": "r²SCAN by independent particles, moved to HSE06's gap, without excitons, local fields, phonons or spin–orbit coupling", "program": "dft", "known_error": "In our tests on 54 crystals with direct gaps over 1.2 eV, it missed the refractive index measured below the gap by 3% on average, while Abbe numbers were about a quarter too high, and absorption near the edge was often only half the measured."}, "notes": ["If p, d or f levels of Bi form a band edge, spin–orbit coupling mixes them, which can brighten a weak or forbidden transition, though not one that parity forbids.", "The chromate ion also absorbs light below this gap, by an excitation within the ion, so the gap is no edge of absorption. The onsets and the Abbe number are then too high, and the index too low.", "The onsets share the error of HSE06's gap. We have no test on chromates, and in our tests on 35 oxides of other early transition metals with wide gaps, HSE06 lay 1.0 eV above the measured edge of absorption on average.", "The remaining notes are on the crystal's structure and ground state.", "With spin–orbit coupling a gap in r²SCAN is usually too narrow, so it needn't be nearer the real one than the gap without."], "caution": "Some of these results are doubtful; see the notes after them.", "values": {"refractive_index_at_long_wavelengths": 2.06, "electronic_permittivity": 4.26, "refractive_index_at_589_nm": 2.18, "refractive_index_at_589_nm_by_polarisation": {"across c": 2.19, "along c": 2.16}, "birefringence_at_long_wavelengths": 0.002, "birefringence_at_589_nm": 0.031, "abbe_number": 11, "onset_of_direct_absorption_at_1_per_μm_eV": 3.48, "onset_above_band_gap_eV": 0.26, "onset_of_direct_absorption_at_10_per_μm_eV": 3.49, "direct_absorption_at_589_nm_per_μm": 0, "efficiency_of_an_ideal_solar_cell_0.5_μm_thick_by_direct_absorption_percent": 1.2}, "structure": {"cell": {"a": 5.501, "c": 8.596}, "sites": [["Cs", "1a", 0, 0, 0], ["Bi", "1b", 0, 0, 0.5], ["Cr", "2d", "1/3", "2/3", 0.2702], ["O", "2d", "1/3", "2/3", 0.0842], ["O", "6g", 0.0758, 0.3601, 0.3324]], "relaxed_in": "r²SCAN", "starting_structure": "a calculated one from the Alexandria database"}, "ground_state": {"method": "r²SCAN", "program": "dft", "energy_above_hull_meV_per_atom": 0, "magnetic_order": "none"}, "notes_on_the_results": {"notes": ["Every transition is moved up by 0.89 eV, which makes the least direct gap 3.48 eV, as in HSE06. The band gap in HSE06 is 3.23 eV, and without phonons nothing is absorbed between the two.", "The transition across r²SCAN's least direct gap, at M, is weak: its Kane energy 2|p|²/m is 0.37 eV, as a mean over polarisations (0.55 across c and 0.03 along c). The first transition at that point whose mean Kane energy is 1 eV or more lies 2.71 eV higher. But absorption is strong just above that gap, so the transition across the least direct gap doesn't describe the edge.", "Up to 10 eV, the mean ε₂, smoothed by 0.1 eV, has 6 peaks, of which the lowest in energy and the most prominent are 6.1 at 3.7 eV, 5.4 at 4.6 eV, 4.8 at 6.6 eV and 5.2 at 7.5 eV.", "Spin–orbit coupling, which is left out, narrows the least direct gap by 0.20 eV, and may move the onsets by as much.", "The remaining notes are on the crystal's structure and ground state.", "Without spin–orbit coupling, a wide gap in r²SCAN of an oxide of Bi is typically within about 10% of the measured edge of absorption."]}, "run_times": {"this_property": ["HSE06 single point with band energies (12 atoms, 48 k-points, bands at 2 k-points): 18 s on 16 vCPUs (AMD EPYC).", "r²SCAN single point with independent-particle optics (12 atoms, 81 k-points, 105 bands, k·p interpolation between the k-points): 35 s on 4 vCPUs (AMD EPYC).", "r²SCAN single point with independent-particle optics (12 atoms, 81 k-points, 1 k-point for the optics, 32 empty bands): 15 s on 4 vCPUs (AMD EPYC).", "Together these used 8.1 vCPU-minutes."]}}